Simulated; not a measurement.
{"formula": "Co2FeF8", "space_group": "Fmm2", "property": "a calculation that gave no result", "of": {"calculation": "magnetocrystalline anisotropy", "settings": {"functional": "r2SCAN", "self-consistent": false}}, "method": {"name": "magnetocrystalline anisotropy, for the crystal as relaxed in r²SCAN+U (U = 2.3 eV on Co and 2.5 eV on Fe)", "program": "dft"}, "notes": ["The remaining notes are on the crystal's structure and ground state.", "In our tests on five chlorides and bromides, the gap in r²SCAN with a U was up to 1.5 eV too narrow. We have tested no fluoride, whose gap may be several eV too narrow.", "r²SCAN+U can choose the wrong magnetic order, or give one to a crystal that really has none.", "With a U, an order of the d orbitals can distort a crystal far more than it really does."], "structure": {"cell": {"a": 6.49, "b": 6.65, "c": 11.134}, "sites": [["Co", "4a", 0, 0, 0], ["Co", "4a", 0, 0, 0.3407], ["Fe", "4a", 0, 0, 0.6459], ["F", "8c", 0, 0.2098, 0.1235], ["F", "8c", 0, 0.2122, 0.8904], ["F", "8d", 0.1998, 0, 0.5039], ["F", "8d", 0.2332, 0, 0.7466]], "relaxed_in": "r²SCAN+U (U = 2.3 eV on Co and 2.5 eV on Fe)", "starting_structure": "a calculated one from the Open Quantum Materials Database"}, "ground_state": {"method": "r²SCAN+U", "program": "dft", "energy_above_hull_meV_per_atom": 62, "magnetic_order": "antiferromagnetic"}, "notes_on_the_results": {"notes": ["The anisotropy is not settled, since the spins' response to spin–orbit coupling comes out unstable. An unstable response may be the method's fault, or the calculated collinear order may be no minimum.", "The remaining notes are on the crystal's structure and ground state.", "The crystal's relaxation began in space group I-4 with 11 atoms in the primitive cell, and didn't keep that symmetry."]}, "run_times": {"this_calculation": ["r²SCAN single point with force-theorem magnetic anisotropy, stopped by an error, 3 runs (22 atoms, 36 k-points, spin-polarised): 51 s to 2.3 min each on 16 vCPUs (AMD EPYC), summing to 4.7 min."]}}